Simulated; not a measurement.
{"formula": "TlSnBr3", "space_group": "R3c", "property": "effective masses", "method": {"name": "r²SCAN+rVV10 without spin–orbit coupling or phonons, as the bare bands' conductivity masses, averaged over each edge's carriers at 300 K", "program": "The DFT code and BoltzTraP2 26.3.1", "known_error": "Without spin–orbit coupling, masses in compounds of Tl, Pb, Bi, Po or At can be far off, and in our tests on two lead chalcogenides were about four times the measured ones or more."}, "notes": ["A carrier's mass is the harmonic mean over directions.", "The distance to the next band is the least at one k-point, among the states within 0.1 eV of the edge.", "A density-of-states mass gives the effective density of states at 300 K, and can lie under the conductivity mass where a band isn't parabolic.", "Spin–orbit coupling on its heavy atoms can change the masses markedly.", "Coordinates of k are in the reciprocal axes of the conventional cell.", "The remaining notes are on the crystal's structure and ground state.", "Without spin–orbit coupling, the gap in r²SCAN+rVV10 of a halide of Tl or Pb is typically about 10% too narrow.", "With spin–orbit coupling a gap in r²SCAN+rVV10 is usually too narrow, so it needn't be nearer the real one than the gap without."], "caution": "The crystal's structure or ground state is in some doubt; see the notes after the results.", "structure": {"cell": {"a": 8.468, "c": 16.605}, "sites": [["Tl", "6a", 0, 0, 0], ["Sn", "6a", 0, 0, 0.2526], ["Br", "18b", 0.0861, 0.3933, 0.3197]], "relaxed_in": "r²SCAN+rVV10", "starting_structure": "a calculated one from the Alexandria database"}, "values": {"electron_mass_mₑ": 0.83, "electron_masses_by_direction_mₑ": {"in the ab plane": 0.78, "along c": 0.96}, "electron_density_of_states_mass_mₑ": 3.3, "effective_density_of_conduction_states_at_300_K_per_cm3": 1.5e+20, "conduction_bottom_at": "near k = (0, 0.61, 0.52)", "distance_to_the_next_conduction_band_eV": 0.0, "hole_mass_mₑ": 2.4, "hole_masses_by_direction_mₑ": {"in the ab plane": 2.3, "along c": 2.5}, "hole_density_of_states_mass_mₑ": 2.1, "effective_density_of_valence_states_at_300_K_per_cm3": 7.4e+19, "valence_top_at": "Γ", "distance_to_the_next_valence_band_eV": 0.13}, "ground_state": {"method": "r²SCAN+rVV10", "program": "dft", "energy_above_hull_meV_per_atom": 44, "magnetic_order": "none"}, "notes_on_the_results": {"notes": ["The remaining notes are on the crystal's structure and ground state.", "The crystal's relaxation moved far from the starting structure.", "Another structure of this formula, one built by analogy with a form of TlSnI₃, in space group Cmcm, lies 26 meV per atom below the crystal."]}, "run_times": {"this_property": ["r²SCAN+rVV10 single point with band energies, 2 runs (10 atoms, 3×3×3 k-mesh): 9 s (bands at 1 k-point) and 16 s (bands at 26 k-points) on 4 vCPUs (Intel Xeon).", "r²SCAN+rVV10 single point with band energies, 5 runs (10 atoms, 3×3×3 k-mesh): from 7 s (bands at 189 k-points) to 24 s (bands at 320 k-points) on 16 vCPUs, summing to 80 s.", "BoltzTraP2, band interpolation and Boltzmann transport (10 atoms, 5 bands, 603 irreducible k-points): 12 s on 4 vCPUs (AMD EPYC).", "Together these used 24 vCPU-minutes."]}}